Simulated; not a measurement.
{"material": "amorphous SiO₂/largely crystalline HfO₂ with an oxide layer of 50% Ge and 50% Y", "family": "dipole layers between amorphous silica and largely crystalline hafnia", "design": {"dopant": "Y", "codopant": "Ge", "share": 50}, "added_cations_1e14_per_cm2": {"Ge": 3.63, "Y": 3.63}, "method": "Learned potentials made this structure. NEP89 quenched the two films, and PET-MAD relaxed them, and then, with every mass set to 25 u, melted the middle of the stack at 5000 K, held it at 3200 K for 4.5 ps, cooled it to 1400 K in 9 ps and then to 100 K, and relaxed it. r²SCAN at 500 eV (PAW, Γ point, dipole correction) then relaxed it for up to 12 steps, towards 0.12 eV/Å. Atoms tagged 0 stayed where the potentials put them, and those tagged 2 moved as one body. The undoped stacks' and crystalline oxides' values were calculated beforehand in the DFT code, with the same PAW files. A threshold shift is the vacuum step of a blank, which is the same stack with a layer of HfO₂, less this stack's.", "check_against_measurements": "This method missed its check: for six elements, differences between mean shifts were 0.32 V off, where 0.25 was allowed and predicting no change gives 0.44. That supports a large change's direction, and not its size. The other quantities are unchecked. No measured shift was compared for Ge. Measured with Y alone, in other stacks: −0.14 V for 0.1 nm of its oxide, and −0.22 V for 0.7 nm (Zheng et al., IEEE Transactions on Electron Devices, 2022).", "limits": "There is no silicon channel, gate metal or fixed charge, and the layer was put at the interface by hand. The potentials have no explicit long-range electrostatics. PET-MAD's energies favour large dipoles more than r²SCAN's do, so it probably exaggerates differences between layers. The slab's free faces can set its gap. The melt's height is fixed by an assumed volume for each oxide, which the added thickness mostly repeats.", "note": "This is one small glass. Its step scatters from glass to glass by 0.6 to 1.2 V, depending on the layer, so only the mean of many is a prediction. A state's shares are as the DFT code divides it among the atoms, and another division would give other shares.", "zero_of_the_shifts": "The blank only adds HfO₂ to HfO₂, which should shift nothing, yet its vacuum step lies 0.26 ± 0.05 V from that of the stack with no layer, for an unknown cause. So the zero of these shifts is unsure by about that much, and those from the blank were mostly more negative than the measured ones. This layer's mean shift is negative from the blank and positive from the stack with no layer, so the calculation doesn't show which way it moves a threshold.", "threshold_shift_of_all_cells_V": {"mean": -0.162, "standard_error": 0.073, "cells": 127, "mean_from_the_stack_with_no_layer": 0.098}, "r2SCAN": {"vacuum_step_hafnia_less_silica_eV": -1.651, "slab_gap_eV": 4.049, "highest_filled_state_shares": {"Si": 0.0, "O": 0.95, "Hf": 0.05, "Y": 0.0, "Ge": 0.0}, "lowest_empty_state_shares": {"Si": 0.0, "O": 0.58, "Hf": 0.24, "Y": 0.04, "Ge": 0.14}, "threshold_shift_V": -0.144, "largest_force_left_eV_per_angstrom": 0.441, "dopants": {"Ge": {"effective_coordination_number": 4.32, "oxygen_bond_angstrom": 1.792, "share_of_its_oxygens_on_Si": 0.12, "share_of_its_oxygens_on_Hf": 0.75}, "Y": {"effective_coordination_number": 5.39, "oxygen_bond_angstrom": 2.241, "share_of_its_oxygens_on_Si": 0.2, "share_of_its_oxygens_on_Hf": 0.8}}, "Si_O_Si_bridges": 45, "oxygens_on_one_Si": 6, "O_O_bonds": 0}, "structure_from_the_learned_potentials": {"cell_angstrom": [10.5, 10.5, 29.0], "elements": "Si O O Si O O Si O O O O O O O O O O O Si Si O Si O O O O Si Si O O Si O O Si Si O Si O Si Si O O O O Si Si O O O O O O O Si Si O O O Si Si Si O O Si O O O Si O O O Si O O O O Hf O O O O Hf O O O O Hf O O O O O O Hf O Hf O O Hf O O O O Hf Hf Hf Hf Hf O Hf Hf Hf Hf O Hf Hf Hf O Hf O O O O Hf O Hf O O O O O O O O O O Hf O O Hf O Hf O O Y O O Y Ge Ge Y O Ge O O O Y O O O O O O O Ge O", "tags": "0010011010001101100100001001101110110010011110000110110111001001011101011112112111121122221212222122122211212111212211221112211122121222112221121111111111111111111111", "positions_angstrom": [[9.808, 4.388, 5.912], [6.827, 3.411, 7.705], [9.504, 5.817, 11.698], [0.954, 9.727, 6.359], [6.502, 7.398, 5.363], [4.896, 6.777, 9.807], [3.018, 4.523, 9.134], [2.878, 5.903, 8.267], [8.764, 7.474, 9.701], [0.759, 0.532, 5.373], [5.803, 4.938, 5.915], [9.678, 7.114, 7.367], [5.659, 5.499, 12.118], [7.185, 0.668, 11.45], [9.866, 4.404, 7.526], [3.052, 8.415, 9.074], [0.099, 3.495, 12.6], [4.779, 7.23, 7.2], [6.358, 0.833, 6.347], [10.016, 10.43, 10.6], [8.28, 4.0, 5.517], [10.03, 7.358, 5.804], [0.396, 3.266, 5.419], [7.738, 0.859, 7.246], [6.465, 4.321, 10.032], [0.888, 8.255, 5.678], [6.811, 3.658, 6.109], [10.078, 6.849, 10.567], [2.577, 9.815, 11.355], [4.859, 0.7, 7.063], [0.107, 4.421, 8.963], [3.686, 7.111, 12.195], [5.684, 2.859, 12.071], [3.263, 0.778, 7.497], [5.816, 3.319, 8.946], [3.406, 4.883, 10.686], [3.914, 7.117, 8.543], [10.159, 9.804, 7.381], [5.846, 1.495, 11.214], [6.037, 6.415, 6.558], [4.265, 3.652, 8.524], [2.349, 1.903, 12.272], [5.787, 1.845, 9.632], [1.603, 3.747, 8.966], [4.406, 6.094, 11.222], [0.844, 1.93, 6.224], [7.196, 6.24, 7.717], [6.655, 10.052, 5.366], [10.175, 5.834, 5.237], [4.662, 0.584, 11.755], [0.35, 5.934, 9.467], [2.39, 1.992, 6.787], [0.642, 7.717, 11.372], [3.181, 0.518, 12.305], [7.415, 8.677, 5.76], [0.029, 1.217, 11.408], [9.679, 3.709, 10.104], [3.063, 0.592, 9.113], [9.21, 0.554, 7.893], [8.287, 7.394, 8.135], [0.737, 1.993, 12.625], [6.299, 2.237, 5.502], [8.869, 8.301, 5.116], [2.364, 9.728, 9.721], [10.222, 1.77, 7.423], [7.976, 3.903, 12.202], [8.248, 0.561, 14.017], [6.488, 4.196, 11.65], [7.6, 8.695, 7.402], [8.976, 0.412, 9.462], [2.43, 9.941, 7.027], [9.465, 4.208, 11.649], [1.977, 9.575, 16.121], [8.184, 7.406, 18.441], [6.133, 5.75, 20.229], [6.21, 9.126, 23.873], [6.265, 3.519, 17.406], [2.998, 8.022, 19.704], [2.712, 9.129, 23.875], [5.724, 0.293, 15.374], [7.294, 2.536, 16.185], [7.638, 0.6, 15.892], [7.142, 3.425, 19.282], [4.457, 6.723, 21.87], [4.643, 4.017, 16.294], [4.524, 2.458, 18.241], [4.455, 2.725, 23.447], [9.708, 6.687, 23.832], [0.958, 9.448, 22.062], [2.708, 3.874, 23.884], [4.774, 6.439, 17.818], [6.206, 1.432, 23.818], [0.837, 0.164, 18.081], [2.709, 0.063, 22.341], [0.951, 1.478, 21.862], [6.21, 0.064, 22.345], [4.454, 1.473, 21.861], [2.11, 6.795, 14.667], [9.71, 0.067, 22.348], [9.71, 9.131, 23.879], [9.747, 5.574, 20.26], [4.46, 9.446, 22.056], [7.959, 1.476, 21.865], [4.46, 7.979, 23.451], [2.164, 9.095, 18.179], [7.91, 5.626, 19.427], [0.956, 2.725, 23.452], [3.836, 10.381, 15.643], [6.203, 3.874, 23.874], [0.972, 6.128, 16.084], [0.983, 6.48, 19.618], [0.692, 0.772, 15.94], [7.961, 7.98, 23.452], [6.336, 6.633, 15.109], [6.207, 5.314, 22.351], [2.707, 5.315, 22.357], [4.265, 6.534, 19.686], [0.17, 5.265, 17.942], [0.959, 7.982, 23.457], [9.707, 1.435, 23.822], [4.022, 10.098, 17.832], [2.756, 0.276, 20.14], [0.416, 8.29, 19.158], [9.709, 5.317, 22.358], [7.962, 6.726, 21.87], [7.868, 6.88, 16.461], [9.557, 0.315, 20.188], [7.764, 0.635, 18.069], [7.959, 4.2, 22.064], [7.963, 9.448, 22.059], [2.68, 5.391, 20.128], [2.709, 6.686, 23.828], [6.263, 0.458, 20.194], [2.704, 1.432, 23.812], [0.958, 4.201, 22.07], [6.212, 6.684, 23.822], [7.997, 1.66, 19.744], [9.77, 2.829, 19.167], [4.454, 4.197, 22.059], [7.957, 2.728, 23.452], [9.706, 3.876, 23.884], [4.501, 0.805, 19.377], [1.906, 3.034, 18.351], [0.955, 6.728, 21.874], [0.96, 1.487, 19.75], [9.606, 6.691, 15.678], [2.799, 1.674, 16.077], [9.275, 9.497, 18.371], [0.215, 3.526, 17.846], [3.154, 3.173, 16.946], [4.102, 6.214, 15.806], [0.568, 1.225, 14.028], [6.158, 8.413, 14.715], [7.473, 5.151, 17.446], [3.085, 10.274, 13.732], [9.245, 9.513, 11.726], [2.054, 8.118, 12.899], [0.745, 9.804, 9.72], [9.533, 10.253, 16.282], [1.955, 7.133, 17.469], [4.462, 8.416, 15.171], [6.756, 8.806, 13.124], [10.446, 2.628, 16.419], [2.224, 4.54, 16.203], [7.868, 10.118, 12.641], [7.323, 8.839, 16.02]]}, "structure_after_r2SCAN": {"cell_angstrom": [10.5, 10.5, 29.0], "elements": "Si O O Si O O Si O O O O O O O O O O O Si Si O Si O O O O Si Si O O Si O O Si Si O Si O Si Si O O O O Si Si O O O O O O O Si Si O O O Si Si Si O O Si O O O Si O O O Si O O O O Hf O O O O Hf O O O O Hf O O O O O O Hf O Hf O O Hf O O O O Hf Hf Hf Hf Hf O Hf Hf Hf Hf O Hf Hf Hf O Hf O O O O Hf O Hf O O O O O O O O O O Hf O O Hf O Hf O O Y O O Y Ge Ge Y O Ge O O O Y O O O O O O O Ge O", "tags": "0010011010001101100100001001101110110010011110000110110111001001011101011112112111121122221212222122122211212111212211221112211122121222112221121111111111111111111111", "positions_angstrom": [[9.808, 4.388, 5.912], [6.827, 3.411, 7.705], [9.49, 5.798, 11.69], [0.954, 9.727, 6.359], [6.502, 7.398, 5.363], [4.867, 6.789, 9.839], [3.014, 4.519, 9.13], [2.878, 5.903, 8.267], [8.755, 7.475, 9.703], [0.759, 0.532, 5.373], [5.803, 4.938, 5.915], [9.678, 7.114, 7.367], [5.643, 5.451, 12.132], [7.197, 0.659, 11.435], [9.866, 4.404, 7.526], [3.049, 8.414, 9.053], [0.11, 3.475, 12.559], [4.779, 7.23, 7.2], [6.358, 0.833, 6.347], [10.02, 10.422, 10.579], [8.28, 4.0, 5.517], [10.03, 7.358, 5.804], [0.396, 3.266, 5.419], [7.738, 0.859, 7.246], [6.457, 4.304, 10.04], [0.888, 8.255, 5.678], [6.811, 3.658, 6.109], [10.058, 6.834, 10.561], [2.57, 9.805, 11.318], [4.859, 0.7, 7.063], [0.102, 4.411, 8.961], [3.706, 7.046, 12.295], [5.678, 2.823, 12.07], [3.263, 0.778, 7.497], [5.814, 3.308, 8.943], [3.39, 4.881, 10.686], [3.914, 7.117, 8.543], [10.159, 9.804, 7.381], [5.851, 1.467, 11.199], [6.037, 6.415, 6.558], [4.265, 3.652, 8.524], [2.373, 1.904, 12.231], [5.781, 1.833, 9.624], [1.6, 3.743, 8.969], [4.395, 6.073, 11.243], [0.844, 1.93, 6.224], [7.196, 6.24, 7.717], [6.655, 10.052, 5.366], [10.175, 5.834, 5.237], [4.67, 0.544, 11.734], [0.341, 5.923, 9.469], [2.39, 1.992, 6.787], [0.623, 7.707, 11.36], [3.182, 0.505, 12.262], [7.415, 8.677, 5.76], [0.077, 1.244, 11.29], [9.656, 3.703, 10.086], [3.057, 0.593, 9.109], [9.21, 0.554, 7.893], [8.287, 7.394, 8.135], [0.751, 1.974, 12.548], [6.299, 2.237, 5.502], [8.869, 8.301, 5.116], [2.348, 9.722, 9.685], [10.222, 1.77, 7.423], [7.975, 3.876, 12.205], [8.23, 0.682, 14.0], [6.485, 4.157, 11.655], [7.6, 8.695, 7.402], [8.959, 0.378, 9.455], [2.43, 9.941, 7.027], [9.458, 4.19, 11.634], [1.974, 9.584, 16.118], [8.329, 7.383, 18.277], [6.065, 5.93, 20.05], [6.053, 9.308, 23.724], [5.963, 3.794, 17.244], [3.705, 8.327, 19.152], [2.555, 9.311, 23.726], [5.744, 0.072, 15.167], [6.942, 2.498, 16.254], [7.584, 0.647, 15.872], [6.915, 3.535, 19.114], [4.299, 6.906, 21.721], [4.499, 3.854, 15.847], [4.272, 2.767, 18.169], [4.298, 2.908, 23.298], [9.551, 6.87, 23.682], [0.801, 9.63, 21.912], [2.551, 4.056, 23.735], [4.696, 5.813, 17.583], [6.049, 1.615, 23.668], [0.759, 0.266, 17.97], [2.552, 0.245, 22.192], [0.794, 1.66, 21.712], [6.053, 0.246, 22.195], [4.297, 1.655, 21.712], [2.178, 6.902, 14.661], [9.552, 0.25, 22.198], [9.553, 9.313, 23.73], [9.593, 5.601, 20.121], [4.302, 9.628, 21.906], [7.802, 1.659, 21.716], [4.303, 8.162, 23.302], [2.193, 9.241, 18.179], [7.813, 5.604, 19.211], [0.799, 2.908, 23.302], [3.772, 10.431, 15.601], [6.046, 4.057, 23.725], [0.973, 6.278, 16.044], [0.745, 6.562, 19.443], [0.62, 0.782, 15.841], [7.804, 8.162, 23.303], [6.336, 6.761, 15.032], [6.05, 5.496, 22.201], [2.55, 5.497, 22.208], [4.229, 6.519, 19.392], [-0.053, 5.316, 17.714], [0.802, 8.164, 23.307], [9.549, 1.617, 23.673], [3.958, 10.499, 17.689], [2.595, 0.371, 19.988], [0.539, 8.51, 19.324], [9.551, 5.5, 22.209], [7.805, 6.908, 21.72], [7.948, 6.936, 16.274], [9.427, 0.472, 20.07], [7.739, 0.591, 17.993], [7.802, 4.382, 21.915], [7.805, 9.631, 21.91], [2.476, 5.693, 19.998], [2.552, 6.869, 23.678], [6.091, 0.669, 20.034], [2.547, 1.615, 23.663], [0.8, 4.383, 21.92], [6.054, 6.866, 23.673], [7.836, 1.768, 19.56], [9.56, 2.927, 18.935], [4.297, 4.379, 21.91], [7.8, 2.91, 23.302], [9.549, 4.059, 23.734], [4.326, 1.096, 19.309], [1.692, 3.116, 18.129], [0.797, 6.911, 21.724], [0.787, 1.636, 19.59], [9.674, 6.826, 15.423], [2.665, 1.72, 15.907], [9.267, 9.535, 18.307], [0.019, 3.578, 17.593], [3.017, 3.246, 16.741], [4.157, 6.11, 15.366], [0.549, 1.138, 13.901], [6.102, 8.628, 14.792], [7.468, 5.202, 17.216], [3.06, 10.256, 13.684], [9.283, 9.563, 11.768], [2.034, 8.126, 12.862], [0.733, 9.769, 9.694], [9.48, 10.263, 16.198], [1.748, 7.223, 17.604], [4.411, 8.42, 15.301], [6.831, 8.828, 13.191], [10.24, 2.6, 16.213], [2.119, 4.635, 16.064], [7.88, 10.155, 12.667], [7.322, 8.892, 16.105]]}, "run_times": ["melt and quench of 2 cells with the learned potential PET-MAD, 64 runs (166 atoms): 2,985 to 5,822 s each on 4 vCPUs (AMD EPYC, Intel Xeon).", "r²SCAN relaxation, 128 runs (166 atoms): 103 to 894 s each on 16 vCPUs (AMD EPYC, Intel Xeon).", "HSE06 single point, 4 runs (166 atoms): 470 to 863 s each on 16 vCPUs (AMD EPYC, Intel Xeon)."]}